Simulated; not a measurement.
{"formula": "HfIrCu4", "space_group": "F-43m", "property": "orbital make-up of the electronic states", "method": {"name": "r²SCAN, with Löwdin's projections of the states", "program": "our DFT code", "known_error": "In our tests on 61 crystals, our DFT code and VASP agreed within 0.05 eV on a centre and 1 point on a share nine times in ten, but another choice of orbitals often changes a share by 10 to 60% of itself, and typically moves a centre by 0.1 eV, or by 0.3 for an early metal's d and 0.7 for a metal's p."}, "notes": ["Our DFT code projects the states on free atoms' orbitals, made orthogonal by Löwdin's method, and our own script averages over energy, so counts and shares are approximate.", "A shell's centre is the mean energy of the middle 80% of its filled states, over all its element's atoms, and its marks are the means around their 10% and 90% points. Its count includes its share of the bonds, so a formally empty shell has one too.", "Energies are from the Fermi level, and states are counted down to −12 eV, or −17 for Hf 5d. A shell may have gaps between its marks, so its centre is a mean and needn't be a level. Weight in a distant band can pull a mark far out, and the centre too.", "Densities of states are of both spins, and are converged to about 5%, except beside narrow peaks and in dips. Those at the Fermi level are averaged over about 0.1 eV, so beside a steep edge they take in its tail.", "The rest of the states lies in shells that aren't named, such as most elements' outer s, or in no orbital, as between the atoms. Most metals' empty p shells aren't projected on, so their neighbours' counts and shares take in part of that weight.", "These states are calculated without spin–orbit coupling, which would split Hf 5d and Ir 5d."], "values": {"filled_shells": {"Hf 5d": {"electrons_per_atom": 3.3, "centre_eV": -2.72, "lower_mark_eV": -5.7, "upper_mark_eV": -0.2}, "Ir 5d": {"electrons_per_atom": 8.2, "centre_eV": -2.37, "lower_mark_eV": -4.8, "upper_mark_eV": -0.9}, "Cu 3d": {"electrons_per_atom": 9.7, "centre_eV": -3.23, "lower_mark_eV": -4.7, "upper_mark_eV": -1.7}}, "states_at_the_fermi_level_per_eV_per_atom": 0.86, "mean_states_per_eV_per_atom_in_ranges_from_the_fermi_level": {"−1.5 to 0 eV": 0.91, "−0.3 to 0 eV": 0.73, "0 to 0.3 eV": 0.56, "0 to 1.5 eV": 0.33}, "shares_at_the_fermi_level_percent": {"Hf 5d": 30, "Cu 3d": 24, "Ir 5d": 13, "the rest": 33}, "states_at_the_fermi_level_per_eV_per_atom_of_its_element": {"Hf 5d": 1.56, "Ir 5d": 0.69, "Cu 3d": 0.31}}, "structure": {"cell": {"a": 6.792}, "sites": [["Hf", "4a", 0, 0, 0], ["Ir", "4c", 0.25, 0.25, 0.25], ["Cu", "16e", 0.6245, 0.6245, 0.6245]], "relaxed_in": "r²SCAN", "starting_structure": "a calculated one from the Alexandria database"}, "ground_state": {"method": "r²SCAN", "program": "our DFT code", "energy_above_hull_meV_per_atom": 53, "magnetic_order": "none"}, "notes_on_the_results": {"notes": ["Within 1.5 eV of the Fermi level the density of states, per eV and atom and averaged over about 0.1 eV, is highest (2.22) at −1.40 eV. It stays above half of that from −2.12 to −1.12 eV, which reaches beyond those 1.5 eV. Within 1.5 eV of the Fermi level it is lowest (0.034) at the upper end of that range."]}, "run_times": {"this_property": ["Our DFT code, r²SCAN single point with density of states (6 atoms, 9×9×9 k-mesh, 17×17×17 k-mesh for the density of states): 33 s on 4 vCPUs (AMD EPYC)."]}}